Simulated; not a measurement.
{"series": "Permittivity and gap: rutile TiO₂ with 1 M for Ti and 2 F for O in 16 formula units, in the lowest arrangement found, stress-free", "what_changes": "M", "about": "These values are gathered from the members' own records, and the series may have further members that aren't given here. A pair of members is compared in the methods that have both. The methods disagree on it if two put it in opposite orders, each by more than any stated margin, and it's otherwise too close to tell if one is within that margin. Signs are counted likewise. A percentage is null where the mean size is within the margin. Agreement between methods doesn't show that they're right.", "quantities": [{"quantity": "1000 over the mean static permittivity", "methods_and_checks": ["DFT in VASP at 0 K, in small ordered cells, from structures that the learned potential PET-MAD proposed. Each functional has its own relaxations. A ferroelectric cell's permittivity is that of one frozen domain. So a dopant or strain that makes it more polar can lower it here, and yet raise it at room temperature, by bringing the Curie point nearer. No such permittivity has a check against measurements. Of the checks against measurements that bear on such cells, r²SCAN+rVV10 passed 1 and missed 3, as the members' records say. It missed the check of changes with doping and alloying. A doped cell is one arrangement in one shape of cell, either of which can decide the sign of a change. Undoped rutile TiO₂ is much too soft here. Its permittivity in r²SCAN+rVV10 is about 270 along a and 440 along c, against a measured 90 and 167 at room temperature, and 115 and 251 at 4 K (Samara and Peercy). So it probably turns polar too readily with strain or dopants. In PBEsol even the stress-free crystal distorts, by its vibration at (½, ½, ¼), which the real one doesn't."], "agreement": {"margin": 0.3, "all methods": {"on_each_pair's_order": {"agree": 11, "disagree": 7, "too_close_to_tell": 3}}}}, {"quantity": "the permittivity between fields of ±1 MV/cm along the most polarisable axis", "methods_and_checks": ["DFT in VASP at 0 K, in small ordered cells, from structures that the learned potential PET-MAD proposed. Each functional has its own relaxations. Of the checks against measurements that bear on such cells, r²SCAN+rVV10 passed none and missed 1, as the members' records say. A doped cell is one arrangement in one shape of cell, either of which can decide the sign of a change."], "agreement": {"margin": 7.0, "all methods": {"on_each_pair's_order": {"agree": 12, "disagree": 6, "too_close_to_tell": 3}}}}, {"quantity": "the gap, in eV", "methods_and_checks": ["DFT in VASP at 0 K, in small ordered cells, from structures that the learned potential PET-MAD proposed. Each functional has its own relaxations, but for the hybrids and any G₀W₀, which are on the r²SCAN+rVV10 structures. Of the checks against measurements that bear on such cells, HSE06 passed 1 and missed none, as the members' records say. A doped cell is one arrangement in one shape of cell, either of which can decide the sign of a change."], "agreement": {"margin": 0.02, "all methods": {"on_each_pair's_order": {"agree": 9, "disagree": 2, "too_close_to_tell": 10}}}}]}